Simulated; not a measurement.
{"material": "A free film of wurtzite (P6₃mc) GaN with (10-10) faces, 6 layers of cations thick, in a 2×1 cell, at its crystal's own lattice, with 3 × (HF taken up) on each face of the cell", "series": ["A free film of wurtzite (P6₃mc) GaN with (10-10) faces, 6 layers of cations thick, in a 2×1 cell, at its crystal's own lattice, with both faces ended alike. What changes is the ending.", "A free film of a compound in the phase wurtzite (P6₃mc) with (10-10) faces, 6 layers of cations thick, in a 2×1 cell, at its crystal's own lattice, with 3 × (HF taken up) on each face of the cell. What changes is the compound.", "A free film of wurtzite (P6₃mc) GaN with (10-10) faces, 6 layers of cations thick, in a 2×1 cell, at its crystal's own lattice, with n × (HF taken up) on each face of the cell. What changes is the number n."], "method": "Plane-wave PAW DFT in VASP 6.6.1, with static nuclei and a 600 eV cutoff, on a neutral periodic film of Ga24N24F6H6 with 14 Å of vacuum and a dipole correction. It was cut from the crystal's r²SCAN+rVV10 structure (indexed on a cell of 3.185, 3.185 and 5.188 Å at 90.0°, 90.0° and 120.0°), with a face of 6.369 × 5.188 Å at 90.0°. Energies are on a 3×2 k-mesh that is shifted off Γ. Levels are on a 3×4 one with Γ, which can miss a band's edge, and so are HSE06's energies, as differences from r²SCAN+rVV10's. One-shot HSE06 is HSE06's energy and levels on r²SCAN+rVV10's orbitals, without self-consistency. There is no vibrational energy, substrate or electrode. The learned potential PET-MAD, with an electrostatic term of ours, relaxed 825 arrangements of a face on 2 cuts of the crystal, with the inside held, and then 62 whole films. It also relaxed 1 start made from the forms that like films take at another thickness or strain, in a smaller cell or in a like compound. With steps from PET-MAD, r²SCAN+rVV10 relaxed 3 structures, and this is the lowest that keeps the phase. The others ended +0.01 and +0.02 eV from it. No larger cell was searched, and no other phase unless this film or a like one fell into it. Its cations were cut only as they can be in the face's smallest cell. Every atom was free, with no symmetry. The other functionals' values are single points on that structure and on its crystal's. By our own marks, a film keeps its phase if at most a twentieth of its middle layers' bonds break, as few are new, and as vectors they lie within 0.28 Å of the crystal's on average. A bond that moves by over 1.2 Å counts as broken.", "known_errors": ["We have no measured energy for this sort of ending.", "The crystals' ionisation energies in HSE06, one-shot or self-consistent, against 9 from photoemission on oxides and GaN: 7% off on average (our mark is 10%), and 3 are too large in size; the changes between them are 71% off (mark 50%), and 24 of 27 go the right way. This missed our marks.", "A search with twice the effort, from another seed, found a lower form, by over 0.02 J/m², in 3 of 34 films with an ending or moved ions that keep their phase. The largest gain was 0.09 J/m², or 8% of their mean surface energy.", "The records give the forms so found, but a film with no such start may have missed as much.", "With hydrogen on the faces, the levels depend on which of several nearly tied arrangements is lowest. In 33 of our first 94 watered films with several forms, those within 0.1 eV of each other differed by over 0.5 eV in the vacuum's step, and by up to 1.9 eV, or 30% of an ionisation energy.", "In PBEsol, Quantum ESPRESSO's energies for each area differ from VASP's by 1.1% on average, in 82 of our bare films.", "On average over the 22 of our bare GaN films that had both, one-shot HSE06 differs from self-consistent HSE06 by 0.2% in the energy for each area, +0.15 eV (+2.4%) in the ionisation energy and -0.00 eV (-0.1%) in the gap."], "doubts": ["Some of these results are doubtful; see the notes after them."], "thickness_at_the_crystal's_density_nm": 1.65, "r²SCAN+rVV10_phase": "Of the 48 bonds that its middle has as cut, it has broken 0, and it has made 0 new. As vectors they lie 0.00 Å from the crystal's. The coordination there is 4.0. So it keeps its phase.", "energies": {"about": "The film's energy over that of its crystal and the gases, for the area of its two faces, so it's their mean. The cell takes up 6 HF, as free molecules at 0 K.", "surface_energy_J_per_m2": {"r²SCAN+rVV10": -0.968, "r²SCAN": -1.056, "PBEsol": -0.955, "LDA": -1.208, "one-shot HSE06": -0.939}, "the_compound's_usual_phase": "wurtzite (P6₃mc)", "the_film's_energy_over_that_phase's_crystal_and_the_gases_meV_per_cation": {"r²SCAN+rVV10": -166.4, "r²SCAN": -181.6, "PBEsol": -164.2, "LDA": -207.7, "one-shot HSE06": -161.4}, "coverage": "9.08 × (HF taken up) per nm²", "energy_of_the_change_from_the_bare_film_eV": {"for": "each (HF taken up)", "r²SCAN+rVV10": -2.106, "r²SCAN": -2.016, "PBEsol": -1.874, "LDA": -2.148, "one-shot HSE06": -1.877, "methods_agree_on_the_sign": "yes"}}, "r²SCAN+rVV10_stress": {"about": "The film's stress beyond its crystal's, as the mean of its two faces. It's positive where a face would shrink, and x is along the cell's first axis.", "surface_stress_N_per_m": {"xx": -0.65, "yy": -0.77, "xy": 0.09}}, "r²SCAN+rVV10_polarisation": {"cations'_mean_shift_against_the_anions_along_x_y_and_the_normal_A": {"in_the_crystal": [0.0, 0.64, 0.0], "in_the_film's_middle": [0.0, 0.641, 0.0]}, "about_that_shift": "The film's is the crystal's, plus the mean change in each middle cation's offset from the centre of the 5 anions that are its nearest in the unstrained crystal.", "that_shift_in_the_middle_along_the_crystal's_as_percent_of_it": 100}, "levels_eV": {"the_top's_vacuum_over_the_bottom's": {"r²SCAN+rVV10": 0.0, "r²SCAN": 0.0, "PBEsol": 0.0, "LDA": 0.0}, "about_the_edges": "Against the vacuum beside each face. The film's own edges are its last filled and first empty levels, wherever in the film they lie. The crystal's edges are those of the bulk, placed by the mean potential at the middle layers' cations, so they leave out surface states and confinement.", "the_film's_own_edges": {"r²SCAN+rVV10": {"top": {"ionisation_energy": 8.22, "electron_affinity": 5.58}, "bottom": {"ionisation_energy": 8.22, "electron_affinity": 5.58}, "gap": 2.64}, "one-shot HSE06": {"top": {"ionisation_energy": 8.77, "electron_affinity": 5.25}, "bottom": {"ionisation_energy": 8.77, "electron_affinity": 5.25}, "gap": 3.52}}, "the_crystal's_edges": {"r²SCAN+rVV10": {"top": {"ionisation_energy": 8.16, "electron_affinity": 5.88}, "bottom": {"ionisation_energy": 8.16, "electron_affinity": 5.88}, "gap": 2.28}, "one-shot HSE06": {"top": {"ionisation_energy": 8.7, "electron_affinity": 5.55}, "bottom": {"ionisation_energy": 8.71, "electron_affinity": 5.55}, "gap": 3.16}}, "change_in_the_crystal's_ionisation_energy_from_the_bare_film_as_the_faces'_mean": {"r²SCAN+rVV10": 2.11, "one-shot HSE06": 2.11, "methods_agree_on_the_sign": "yes"}}, "r²SCAN+rVV10_structure": {"about": "Coordinations are Hoppe's effective ones, with their weighted bond lengths. An anion's charge is Bader's, with its hydrogens'. A face's anions are those down to 1.2 Å under its outer layer of cations.", "space_group_within_0.05_A": "Pc", "its_cut_leaves_two_like_faces": true, "the_crystal": {"coordination": 4.0, "bond_A": 1.949, "bader_charge_e": 1.62, "anions": ["4 N on 4 cations at 1.95 Å, -1.62 e"]}, "layers_of_cations_from_the_top": {"coordination": [4.0, 4.0, 4.0, 4.0, 4.0, 4.0], "bond_A": [1.915, 1.948, 1.948, 1.948, 1.948, 1.915], "bader_charge_e": [1.7, 1.62, 1.62, 1.62, 1.62, 1.7]}, "spacings_between_them_A": [2.751, 2.754, 2.755, 2.754, 2.752], "their_changes_from_the_crystal's_percent": [-0.2, -0.1, -0.1, -0.1, -0.2], "each_face's_anions_and_any_foreign_ones_inside": {"top": ["2 F on 1 cation at 1.79 Å, -0.74 e", "1 FH on 0 cations, -0.01 e", "2 N on 4 cations at 1.94 Å, -1.62 e", "2 NH on 3 cations at 1.94 Å, -1.03 e"], "bottom": ["2 F on 1 cation at 1.79 Å, -0.74 e", "1 FH on 0 cations, -0.01 e", "2 N on 4 cations at 1.94 Å, -1.62 e", "2 NH on 3 cations at 1.94 Å, -1.03 e"]}, "cell_A": [[6.369, 0.0, 0.0], [0.0, 5.188, 0.0], [0.0, 0.0, 33.4]], "fractional_positions": {"F": "0.2847 0.9824 0.7901; 0.4869 0.3798 0.7693; 0.9973 0.3603 0.7683; 0.4974 0.8603 0.2317; 0.9870 0.8797 0.2307; 0.7848 0.4822 0.2099", "H": "0.3266 0.1571 0.7894; 0.0093 0.9390 0.7481; 0.4926 0.9254 0.7478; 0.9926 0.4253 0.2523; 0.5093 0.4388 0.2519; 0.8267 0.6569 0.2106", "Ga": "0.0011 0.4983 0.7197; 0.4998 0.4978 0.7188; 0.7527 0.0043 0.6931; 0.2511 0.0029 0.6928; 0.7508 0.5018 0.6373; 0.2505 0.5014 0.6372; 0.5013 0.0016 0.6103; 0.0008 0.0016 0.6101; 0.5009 0.5019 0.5549; 0.0006 0.5019 0.5549; 0.2509 0.0019 0.5277; 0.7508 0.0020 0.5276; 0.2508 0.5020 0.4724; 0.7508 0.5019 0.4724; 0.5006 0.0019 0.4452; 0.0008 0.0019 0.4452; 0.5007 0.5015 0.3899; 0.0012 0.5014 0.3898; 0.7504 0.0012 0.3629; 0.2507 0.0016 0.3627; 0.7511 0.5027 0.3072; 0.2527 0.5041 0.3069; 0.9998 0.9977 0.2812; 0.5011 0.9982 0.2803", "N": "0.0019 0.8717 0.7192; 0.5026 0.8704 0.7183; 0.7507 0.3771 0.6922; 0.2499 0.3760 0.6919; 0.7514 0.8785 0.6380; 0.2508 0.8780 0.6377; 0.5009 0.3783 0.6099; 0.0004 0.3782 0.6098; 0.5010 0.8785 0.5552; 0.0007 0.8784 0.5551; 0.2508 0.3785 0.5275; 0.7508 0.3785 0.5274; 0.2507 0.8784 0.4727; 0.7507 0.8784 0.4726; 0.5007 0.3784 0.4449; 0.0010 0.3784 0.4449; 0.5003 0.8781 0.3902; 0.0009 0.8781 0.3902; 0.7507 0.3778 0.3623; 0.2513 0.3783 0.3621; 0.7500 0.8758 0.3081; 0.2507 0.8769 0.3078; 0.0025 0.3702 0.2818; 0.5019 0.3716 0.2809"}}, "notes_on_the_results": {"doubts": ["Some of its molecules are on no cation, and can turn at little cost, so its levels and the vacuum's step are those of just one of many nearly tied arrangements."]}, "run_times": ["a crystal's r²SCAN+rVV10 relaxation in VASP, with steps from PET-MAD (4 atoms): 391 s on 8 vCPUs (AMD EPYC).", "a search of the faces with the learned potential PET-MAD, 7 runs (24 to 60 atoms): 91 to 303 s each on 16 vCPUs (AMD EPYC, Intel Xeon).", "a film's r²SCAN+rVV10 relaxation in VASP, with steps from PET-MAD, 2 runs (24 atoms): 318 to 389 s each on 16 vCPUs (AMD EPYC).", "a film's r²SCAN+rVV10 relaxation in VASP, with steps from PET-MAD, 3 runs (60 atoms): 810 to 1,196 s each on 32 vCPUs (AMD EPYC).", "relaxations with the learned potential PET-MAD, 5 runs (24 to 60 atoms): 16 to 34 s each on 8 vCPUs (AMD EPYC, Intel Xeon).", "a film's single points in VASP, in r²SCAN+rVV10, r²SCAN, PBEsol and the LDA, with Bader's charges by critic2 (60 atoms): 1,438 s on 32 vCPUs (AMD EPYC).", "a film's one-shot HSE06 single point in VASP, after one in r²SCAN+rVV10 (60 atoms): 1,934 s on 32 vCPUs (AMD EPYC).", "a crystal's single points in VASP, in r²SCAN+rVV10, r²SCAN, PBEsol and the LDA, with Bader's charges by critic2, 3 runs (4 to 8 atoms): 149 to 286 s each on 8 vCPUs (AMD EPYC).", "a crystal's one-shot HSE06 single point in VASP, after one in r²SCAN+rVV10 (8 atoms): 245 s on 16 vCPUs (Intel Xeon).", "a crystal's one-shot HSE06 single point in VASP, after one in r²SCAN+rVV10, 2 runs (4 atoms): 320 to 373 s each on 8 vCPUs (AMD EPYC).", "a film's single points in VASP, in r²SCAN+rVV10, r²SCAN, PBEsol and the LDA, with Bader's charges by critic2 (24 atoms): 377 s on 16 vCPUs (Intel Xeon).", "a film's one-shot HSE06 single point in VASP, after one in r²SCAN+rVV10 (24 atoms): 595 s on 16 vCPUs (Intel Xeon).", "a molecule's r²SCAN+rVV10 relaxation in VASP, and its single points in the other functionals (2 atoms): 496 s on 16 vCPUs (AMD EPYC)."]}